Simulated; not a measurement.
{"formula": "Fe3GaGe2", "space_group": "P6/mmm", "property": "shifts of the vibrations at Γ with pressure", "method": {"name": "harmonic modes at Γ, from force constants by displacements in r²SCAN, in cells with 2% less and more volume, with the shape and atoms relaxed, in the same magnetic order", "program": "The DFT code, with our own scripts for the modes and their slopes", "known_error": "In our only test on a metal, Sb, the slope was nearly twice the measured one, while in 14 insulators without moments, half of 62 measured slopes, all under 10 cm⁻¹ per GPa, were met within 0.4."}, "notes": ["A Grüneisen parameter is −d ln ν/d ln V, and a slope is that times the frequency over the bulk modulus, both at zero pressure and 0 K.", "In our tests, two codes' Grüneisen parameters differed by up to 0.15 for lines above 170 cm⁻¹, and mostly by up to 0.4 for those from 90 to 150, and none under 90 was compared. For a line near 90 cm⁻¹ that pressure softens fast, they were −5.9 and −4.4.", "In our tests on 20 non-magnetic metals in r²SCAN, 1.5 times the k-points along each axis changed the highest line's Grüneisen parameter by 3% or less in 18, and by 10 and 14% in the other two.", "The k-points can move a metal's low modes far: in our tests a denser mesh raised one by half in one metal, and made a large imaginary one real in another.", "The remaining notes are on the crystal's structure and ground state.", "r²SCAN puts the magnetic metals Cr, Fe and Co too low in energy beside many of their compounds, so one that has been made can seem unstable, most of all where that element is among its competing phases.", "r²SCAN can give a metal moments that are too large, or that the real one lacks, and can choose the wrong order."], "caution": "Some of these results are doubtful; see the notes after them.", "structure": {"cell": {"a": 4.986, "c": 4.05}, "sites": [["Fe", "3f", 0.5, 0, 0], ["Ga", "1a", 0, 0, 0], ["Ge", "2d", "1/3", "2/3", 0.5]], "relaxed_in": "r²SCAN", "starting_structure": "a calculated one, made by putting other elements into a structure from the Materials Project or the Crystallography Open Database and relaxing it with the learned potential PET-OMat"}, "values": {"highest_mode_slope_cm-1_per_GPa": 5.1, "highest_mode_gruneisen_parameter": 2.05, "least_gruneisen_parameter_of_modes_from_50_cm-1": 0.0, "modes": [{"frequency_cm-1": 115, "symmetry": "A2u", "allowed_in": "infrared", "gruneisen_parameter": 0.0, "slope_cm-1_per_GPa": 0.0, "kinetic_energy_and_motion": "Ga 82%"}, {"frequency_cm-1": 135, "symmetry": "E1u", "allowed_in": "infrared", "gruneisen_parameter": 0.6, "slope_cm-1_per_GPa": 0.7, "kinetic_energy_and_motion": "Ge 47%, Ga 33%, Fe 20%"}, {"frequency_cm-1": 164, "symmetry": "E2g", "allowed_in": "Raman", "gruneisen_parameter": 1.7, "slope_cm-1_per_GPa": 2.1, "kinetic_energy_and_motion": "Ge 100%"}, {"frequency_cm-1": 202, "symmetry": "E1u", "allowed_in": "infrared", "gruneisen_parameter": 2.02, "slope_cm-1_per_GPa": 3.2, "kinetic_energy_and_motion": "Fe 69%, Ga 16%; stretches Fe–Ge"}, {"frequency_cm-1": 230, "symmetry": "B1g", "allowed_in": "neither Raman nor infrared", "gruneisen_parameter": 2.11, "slope_cm-1_per_GPa": 3.8, "kinetic_energy_and_motion": "Ge 100%; stretches Fe–Ge"}, {"frequency_cm-1": 231, "symmetry": "E2u", "allowed_in": "neither Raman nor infrared", "gruneisen_parameter": 1.97, "slope_cm-1_per_GPa": 3.6, "kinetic_energy_and_motion": "Fe 100%; stretches Fe–Ge"}, {"frequency_cm-1": 266, "symmetry": "B1u", "allowed_in": "neither Raman nor infrared", "gruneisen_parameter": 1.03, "slope_cm-1_per_GPa": 2.2, "kinetic_energy_and_motion": "Fe 100%"}, {"frequency_cm-1": 288, "symmetry": "B2u", "allowed_in": "neither Raman nor infrared", "gruneisen_parameter": 2.22, "slope_cm-1_per_GPa": 5.0, "kinetic_energy_and_motion": "Fe 100%"}, {"frequency_cm-1": 300, "symmetry": "E1u", "allowed_in": "infrared", "gruneisen_parameter": 1.63, "slope_cm-1_per_GPa": 3.9, "kinetic_energy_and_motion": "Fe 67%, Ga 33%"}, {"frequency_cm-1": 315, "symmetry": "A2u", "allowed_in": "infrared", "gruneisen_parameter": 2.05, "slope_cm-1_per_GPa": 5.1, "kinetic_energy_and_motion": "Ge 54%, Fe 46%; stretches Fe–Ge"}], "bulk_modulus_GPa": 127, "percent_change_of_axes_for_1_percent_of_volume": {"a": 0.32, "c": 0.37}}, "ground_state": {"method": "r²SCAN", "program": "dft", "energy_above_hull_meV_per_atom": 1, "magnetic_order": "antiferromagnetic"}, "notes_on_the_results": {"notes": ["If it's really a metal, free electrons largely hide the infrared lines.", "A separate calculation of its harmonic spectrum, by frozen waves, found no imaginary mode at its own wavevectors."]}, "run_times": {"this_property": ["r²SCAN relaxation in a fixed cell, 7 runs (12 atoms, 600 k-points, spin-polarised, 1 step): 7 to 15 s each on 16 vCPUs (AMD EPYC), summing to 79 s.", "r²SCAN finite-difference Γ-point phonons with their ground state, 3 runs (12 atoms, 600 k-points, spin-polarised): 5.0 to 14 min each on 16 vCPUs, summing to 24 min.", "Together these used 6.9 vCPU-hours."]}}